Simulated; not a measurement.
{"formula": "Hf6AuAl2", "space_group": "P-62m", "property": "plasma frequency and Fermi velocity", "method": {"name": "r²SCAN", "program": "Our DFT code and BoltzTraP2 26.3.1", "known_error": "In our tests on 28 metals, its plasma frequencies missed the measured ones by 13% in the median and were mostly too high, most of all in the magnets Fe and FeSn, at 1.7 and 2.6 times the measured."}, "notes": ["BoltzTraP2 interpolated the bands from 132 irreducible k-points. The sums over the Fermi surface are at 300 K, without spin–orbit coupling. The plasma frequency is Drude's, unscreened. All electrons are taken to have one mean free path λ, which isn't calculated. Correlations that make electrons heavier are left out."], "caution": "Some of these results are doubtful; see the notes after them.", "values": {"plasma_frequency_eV": 4.0, "rms_fermi_velocity_1e5_m_per_s": 4.39, "resistivity_times_mean_free_path_1e-16_ohm_m2": 13.9, "lowest_plasma_frequency_eV": 1.8, "highest_plasma_frequency_eV": 6.44, "resistivity_times_mean_free_path_along_best_axis_1e-16_ohm_m2": 5.6, "resistivity_times_mean_free_path_along_worst_axis_1e-16_ohm_m2": 54.4}, "structure": {"cell": {"a": 7.939, "c": 3.358}, "sites": [["Hf", "3f", 0.398, 0, 0], ["Hf", "3g", 0.7256, 0, 0.5], ["Au", "1a", 0, 0, 0], ["Al", "2d", "1/3", "2/3", 0.5]], "relaxed_in": "r²SCAN", "starting_structure": "a calculated one from the Alexandria database"}, "ground_state": {"method": "r²SCAN", "program": "our DFT code", "energy_above_hull_meV_per_atom": 26, "magnetic_order": "none"}, "repeats": [{"of": "a sum over the Fermi surface", "report": ["Fermi surface at 300 K, on the structure that our DFT code relaxed, by BoltzTraP2 on VASP's bands in r²SCAN without spin–orbit coupling.", "The plasma frequency is 1.79 eV in the ab plane and 6.43 along c, with a root mean square of 3.99. The root-mean-square velocity is 4.37 × 10⁵ m/s. On its own k-mesh and at 300 K, this sum has 0.65 states per eV and atom at the Fermi level.", "With one mean free path for all electrons, the resistivity times that path is 54.5 × 10⁻¹⁶ Ω m² in the ab plane and 5.60 along c, with a harmonic mean of 13.9.", "Each run chooses its own uniform k-mesh, which here has 1,620 points, so part of any difference from another run may be the mesh's."], "run_times": {"this_calculation": ["BoltzTraP2, band interpolation and Boltzmann transport, 2 runs (9 atoms, 10 bands): 4 s (56 irreducible k-points) and 4 s (132 irreducible k-points) on 4 vCPUs (AMD EPYC)."]}}], "notes_on_the_results": {"notes": ["The plasma frequency is 1.80 eV in the ab plane and 6.44 along c, with a root mean square of 4.00. On their own k-mesh, these sums have 0.65 states per eV and atom at the Fermi level.", "The resistivity times λ is 54.4 × 10⁻¹⁶ Ω m² in the ab plane and 5.60 along c, with a harmonic mean of 13.9.", "Its free electrons move almost only along one direction. Such a metal often opens a gap by a Peierls distortion, which needs a larger cell or less symmetry than the relaxation allows."]}, "run_times": {"this_property": ["Our DFT code, r²SCAN single point with band energies (9 atoms, 300 k-points, bands at 56 k-points): 28 s on 4 vCPUs (AMD EPYC).", "Our DFT code, r²SCAN single point with band energies, 2 runs (9 atoms, 300 k-points): 11 s (bands at 132 k-points) and 32 s (bands at 320 k-points) on 16 vCPUs (AMD EPYC).", "BoltzTraP2, band interpolation and Boltzmann transport, 2 runs (9 atoms, 10 bands): 3 s (132 irreducible k-points) and 4 s (56 irreducible k-points) on 4 vCPUs (AMD EPYC).", "Together these used 14 vCPU-minutes."]}}